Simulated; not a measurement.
{"formula": "C6H18Cl2CoN18O4", "space_group": "P1", "property": "electric field gradients and quadrupole couplings", "method": {"name": "r²SCAN+rVV10", "program": "dft", "known_error": "In our tests on 74 crystals, none a known magnet or with a U, 83 quadrupole couplings lay typically 10% from the measured ones, but small ones can be far off, and in four salts with nearly degenerate d orbitals Fe's Mössbauer splittings were mostly 1.6 to 3 times too large."}, "notes": ["The gradients are for atoms at rest. Vzz is the tensor's principal value of largest size. A coupling is the size of eQVzz/h, for the isotope's tabulated quadrupole moment Q (Stone, IAEA, INDC(NDS)-0833, 2021). A site's number counts its element's sites in the structure's order.", "The gradients are those of the magnetic state, whose order, uneven filling of the orbitals or slight distortion can give a site a gradient or an asymmetry that the structure's symmetry forbids. Where it makes a site's atoms differ, the largest is given. An NQR line leaves out the hyperfine field of that order, which would split it.", "Our tests had no ²H, and no ¹⁴N in a molecule. Where water or a CH₃, NH₃ or NH₄ group turns, a measured coupling is an average, and can be far smaller.", "The remaining notes are on the crystal's structure and ground state.", "Without a U, the gap in r²SCAN+rVV10 of a compound with moments on an open d shell can be several times too narrow.", "r²SCAN+rVV10 can choose the wrong magnetic order, or give one to a crystal that really has none."], "caution": "Some of these results are doubtful; see the notes after them.", "structure": {"cell": {"a": 6.112, "b": 8.982, "c": 9.186, "alpha": 119.19, "beta": 90.38, "gamma": 90.92}, "sites": [["Co", "1a", 0, 0, 0], ["C", "1a", 0.0758, 0.3178, 0.0274], ["C", "1a", 0.0804, 0.9829, 0.2807], ["C", "1a", 0.0935, 0.7183, 0.6907], ["C", "1a", 0.3994, 0.324, 0.9336], ["C", "1a", 0.4087, 0.0758, 0.3757], ["C", "1a", 0.4132, 0.6071, 0.6641], ["O", "1a", 0.1243, 0.331, 0.6733], ["O", "1a", 0.7963, 0.1806, 0.662], ["O", "1a", 0.8095, 0.4823, 0.8132], ["O", "1a", 0.8185, 0.3384, 0.5181], ["N", "1a", 0.1576, 0.1635, 0.9618], ["N", "1a", 0.1674, 0.0491, 0.1932], ["N", "1a", 0.176, 0.4959, 0.4082], ["N", "1a", 0.1919, 0.7939, 0.8377], ["N", "1a", 0.1949, 0.5965, 0.0688], ["N", "1a", 0.1947, 0.9399, 0.5126], ["N", "1a", 0.2249, 0.4234, 0.0139], ["N", "1a", 0.2264, 0.5996, 0.5773], ["N", "1a", 0.2275, 0.9967, 0.3972], ["N", "1a", 0.3644, 0.1674, 0.9026], ["N", "1a", 0.378, 0.1064, 0.2519], ["N", "1a", 0.3982, 0.7243, 0.8202], ["N", "1a", 0.7869, 0.2395, 0.1381], ["N", "1a", 0.8141, 0.866, 0.0781], ["N", "1a", 0.8184, 0.918, 0.7905], ["N", "1a", 0.8739, 0.3576, 0.0916], ["N", "1a", 0.8753, 0.9161, 0.2474], ["N", "1a", 0.8873, 0.7536, 0.6636], ["H", "1a", 0.1671, 0.3732, 0.3858], ["H", "1a", 0.2094, 0.0438, 0.6285], ["H", "1a", 0.2114, 0.6148, 0.9682], ["H", "1a", 0.3059, 0.5084, 0.3451], ["H", "1a", 0.3211, 0.6599, 0.151], ["H", "1a", 0.3212, 0.8606, 0.4973], ["H", "1a", 0.5431, 0.3727, 0.9019], ["H", "1a", 0.5505, 0.5259, 0.6069], ["H", "1a", 0.5538, 0.1061, 0.4532], ["H", "1a", 0.6254, 0.2185, 0.1051], ["H", "1a", 0.6514, 0.8892, 0.076], ["H", "1a", 0.6567, 0.9046, 0.8107], ["H", "1a", 0.7982, 0.2909, 0.2645], ["H", "1a", 0.8267, 0.8338, 0.2889], ["H", "1a", 0.8295, 0.0024, 0.7459], ["H", "1a", 0.834, 0.7373, 0.0052], ["H", "1a", 0.8411, 0.4829, 0.1693], ["H", "1a", 0.8417, 0.7224, 0.5446], ["Cl", "1a", 0.599, 0.677, 0.3388], ["Cl", "1a", 0.8879, 0.3333, 0.667]], "relaxed_in": "r²SCAN+rVV10", "starting_structure": "a measured one from the Crystallography Open Database"}, "values": {"sites": {"Co": {"Vzz_1e21_V_per_m2": -11.0, "asymmetry": 0.17, "isotope": "59Co", "quadrupole_coupling_size_MHz": 112, "highest_NQR_line_MHz": 24.0}, "C1": {"Vzz_1e21_V_per_m2": -1.22, "asymmetry": 0.65}, "C2": {"Vzz_1e21_V_per_m2": -1.09, "asymmetry": 0.6}, "C3": {"Vzz_1e21_V_per_m2": -1.44, "asymmetry": 0.39}, "C4": {"Vzz_1e21_V_per_m2": -2.62, "asymmetry": 0.13}, "C5": {"Vzz_1e21_V_per_m2": -2.66, "asymmetry": 0.17}, "C6": {"Vzz_1e21_V_per_m2": -2.63, "asymmetry": 0.11}, "O1": {"Vzz_1e21_V_per_m2": 19.5, "asymmetry": 0.02, "isotope": "17O", "quadrupole_coupling_size_MHz": 12.1, "highest_NQR_line_MHz": 3.62}, "O2": {"Vzz_1e21_V_per_m2": 19.7, "asymmetry": 0.03, "isotope": "17O", "quadrupole_coupling_size_MHz": 12.2, "highest_NQR_line_MHz": 3.66}, "O3": {"Vzz_1e21_V_per_m2": 19.7, "asymmetry": 0.02, "isotope": "17O", "quadrupole_coupling_size_MHz": 12.2, "highest_NQR_line_MHz": 3.65}, "O4": {"Vzz_1e21_V_per_m2": 19.7, "asymmetry": 0.01, "isotope": "17O", "quadrupole_coupling_size_MHz": 12.2, "highest_NQR_line_MHz": 3.65}, "N1": {"Vzz_1e21_V_per_m2": 7.28, "asymmetry": 0.06, "isotope": "14N", "quadrupole_coupling_size_MHz": 3.6, "highest_NQR_line_MHz": 2.75}, "N2": {"Vzz_1e21_V_per_m2": 7.03, "asymmetry": 0.05, "isotope": "14N", "quadrupole_coupling_size_MHz": 3.47, "highest_NQR_line_MHz": 2.65}, "N3": {"Vzz_1e21_V_per_m2": -12.2, "asymmetry": 0.86, "isotope": "14N", "quadrupole_coupling_size_MHz": 6.03, "highest_NQR_line_MHz": 5.83}, "N4": {"Vzz_1e21_V_per_m2": 7.63, "asymmetry": 0.46, "isotope": "14N", "quadrupole_coupling_size_MHz": 3.77, "highest_NQR_line_MHz": 3.26}, "N5": {"Vzz_1e21_V_per_m2": -12.1, "asymmetry": 0.89, "isotope": "14N", "quadrupole_coupling_size_MHz": 5.99, "highest_NQR_line_MHz": 5.83}, "N6": {"Vzz_1e21_V_per_m2": -12.2, "asymmetry": 0.91, "isotope": "14N", "quadrupole_coupling_size_MHz": 6.05, "highest_NQR_line_MHz": 5.91}, "N7": {"Vzz_1e21_V_per_m2": -8.77, "asymmetry": 0.48, "isotope": "14N", "quadrupole_coupling_size_MHz": 4.34, "highest_NQR_line_MHz": 3.77}, "N8": {"Vzz_1e21_V_per_m2": -8.72, "asymmetry": 0.49, "isotope": "14N", "quadrupole_coupling_size_MHz": 4.31, "highest_NQR_line_MHz": 3.76}, "N9": {"Vzz_1e21_V_per_m2": -8.56, "asymmetry": 0.46, "isotope": "14N", "quadrupole_coupling_size_MHz": 4.23, "highest_NQR_line_MHz": 3.66}, "N10": {"Vzz_1e21_V_per_m2": -8.47, "asymmetry": 0.74, "isotope": "14N", "quadrupole_coupling_size_MHz": 4.19, "highest_NQR_line_MHz": 3.92}, "N11": {"Vzz_1e21_V_per_m2": -8.52, "asymmetry": 0.74, "isotope": "14N", "quadrupole_coupling_size_MHz": 4.21, "highest_NQR_line_MHz": 3.93}, "N12": {"Vzz_1e21_V_per_m2": -8.31, "asymmetry": 0.72, "isotope": "14N", "quadrupole_coupling_size_MHz": 4.11, "highest_NQR_line_MHz": 3.82}, "N13": {"Vzz_1e21_V_per_m2": -10.4, "asymmetry": 0.93, "isotope": "14N", "quadrupole_coupling_size_MHz": 5.15, "highest_NQR_line_MHz": 5.06}, "N14": {"Vzz_1e21_V_per_m2": 8.98, "asymmetry": 0.87, "isotope": "14N", "quadrupole_coupling_size_MHz": 4.44, "highest_NQR_line_MHz": 4.3}, "N15": {"Vzz_1e21_V_per_m2": 8.98, "asymmetry": 0.84, "isotope": "14N", "quadrupole_coupling_size_MHz": 4.44, "highest_NQR_line_MHz": 4.27}, "N16": {"Vzz_1e21_V_per_m2": -12.0, "asymmetry": 0.53, "isotope": "14N", "quadrupole_coupling_size_MHz": 5.96, "highest_NQR_line_MHz": 5.26}, "N17": {"Vzz_1e21_V_per_m2": -12.4, "asymmetry": 0.61, "isotope": "14N", "quadrupole_coupling_size_MHz": 6.13, "highest_NQR_line_MHz": 5.54}, "N18": {"Vzz_1e21_V_per_m2": -12.6, "asymmetry": 0.59, "isotope": "14N", "quadrupole_coupling_size_MHz": 6.24, "highest_NQR_line_MHz": 5.6}, "H1": {"Vzz_1e21_V_per_m2": 3.47, "asymmetry": 0.18, "isotope": "2H", "quadrupole_coupling_size_MHz": 0.24, "highest_NQR_line_MHz": 0.19}, "H2": {"Vzz_1e21_V_per_m2": 3.4, "asymmetry": 0.17, "isotope": "2H", "quadrupole_coupling_size_MHz": 0.235, "highest_NQR_line_MHz": 0.186}, "H3": {"Vzz_1e21_V_per_m2": 3.38, "asymmetry": 0.18, "isotope": "2H", "quadrupole_coupling_size_MHz": 0.233, "highest_NQR_line_MHz": 0.186}, "H4": {"Vzz_1e21_V_per_m2": 3.23, "asymmetry": 0.19, "isotope": "2H", "quadrupole_coupling_size_MHz": 0.223, "highest_NQR_line_MHz": 0.178}, "H5": {"Vzz_1e21_V_per_m2": 3.21, "asymmetry": 0.19, "isotope": "2H", "quadrupole_coupling_size_MHz": 0.222, "highest_NQR_line_MHz": 0.177}, "H6": {"Vzz_1e21_V_per_m2": 3.2, "asymmetry": 0.19, "isotope": "2H", "quadrupole_coupling_size_MHz": 0.221, "highest_NQR_line_MHz": 0.176}, "H7": {"Vzz_1e21_V_per_m2": 2.77, "asymmetry": 0.1, "isotope": "2H", "quadrupole_coupling_size_MHz": 0.192, "highest_NQR_line_MHz": 0.149}, "H8": {"Vzz_1e21_V_per_m2": 2.78, "asymmetry": 0.1, "isotope": "2H", "quadrupole_coupling_size_MHz": 0.192, "highest_NQR_line_MHz": 0.149}, "H9": {"Vzz_1e21_V_per_m2": 2.8, "asymmetry": 0.09, "isotope": "2H", "quadrupole_coupling_size_MHz": 0.194, "highest_NQR_line_MHz": 0.15}, "H10": {"Vzz_1e21_V_per_m2": 3.36, "asymmetry": 0.14, "isotope": "2H", "quadrupole_coupling_size_MHz": 0.232, "highest_NQR_line_MHz": 0.182}, "H11": {"Vzz_1e21_V_per_m2": 3.26, "asymmetry": 0.11, "isotope": "2H", "quadrupole_coupling_size_MHz": 0.225, "highest_NQR_line_MHz": 0.175}, "H12": {"Vzz_1e21_V_per_m2": 3.18, "asymmetry": 0.1, "isotope": "2H", "quadrupole_coupling_size_MHz": 0.22, "highest_NQR_line_MHz": 0.171}, "H13": {"Vzz_1e21_V_per_m2": 3.36, "asymmetry": 0.15, "isotope": "2H", "quadrupole_coupling_size_MHz": 0.232, "highest_NQR_line_MHz": 0.183}, "H14": {"Vzz_1e21_V_per_m2": 3.02, "asymmetry": 0.22, "isotope": "2H", "quadrupole_coupling_size_MHz": 0.209, "highest_NQR_line_MHz": 0.168}, "H15": {"Vzz_1e21_V_per_m2": 3.15, "asymmetry": 0.12, "isotope": "2H", "quadrupole_coupling_size_MHz": 0.218, "highest_NQR_line_MHz": 0.17}, "H16": {"Vzz_1e21_V_per_m2": 3.16, "asymmetry": 0.12, "isotope": "2H", "quadrupole_coupling_size_MHz": 0.219, "highest_NQR_line_MHz": 0.17}, "H17": {"Vzz_1e21_V_per_m2": 3.19, "asymmetry": 0.2, "isotope": "2H", "quadrupole_coupling_size_MHz": 0.221, "highest_NQR_line_MHz": 0.177}, "H18": {"Vzz_1e21_V_per_m2": 3.12, "asymmetry": 0.22, "isotope": "2H", "quadrupole_coupling_size_MHz": 0.216, "highest_NQR_line_MHz": 0.174}, "Cl1": {"Vzz_1e21_V_per_m2": 1.65, "asymmetry": 0.39, "Vzz_axis": "at 45° to the line to its nearest atom, an H", "isotope": "35Cl", "quadrupole_coupling_size_MHz": 3.26, "highest_NQR_line_MHz": 1.67}, "Cl2": {"Vzz_1e21_V_per_m2": -0.35, "asymmetry": 0.15, "Vzz_axis": "towards a neighbouring O", "isotope": "35Cl", "quadrupole_coupling_size_MHz": 0.699, "highest_NQR_line_MHz": 0.351}}}, "ground_state": {"method": "r²SCAN+rVV10", "program": "dft", "energy_above_hull_meV_per_atom": 431, "magnetic_order": "ferromagnetic", "kind_of_order_is_decided_in_this_method": false}, "notes_on_the_results": {"notes": ["By Löwdin's projections, Cl1's p orbital along the axis of Vzz holds 1.86 electrons, and the two across it 1.91 each on average; Cl2's p orbital along the axis of Vzz holds 1.01 electrons, and the two across it 1.01 each on average. These counts move charge from anions to cations, so they compare only between sites with like neighbours, and to about 0.03 electron. In our tests an imbalance of under 0.2 electron followed the gradient poorly.", "Where the asymmetry is near 1, Vzz's sign and axis say little.", "The remaining notes are on the crystal's structure and ground state.", "Its volume ends 7% smaller than in the measured structure from which it began. The calculation leaves out thermal and zero-point expansion.", "An atom of Co has a shortest bond of 1.89 Å, against 2.06 in the starting structure. So it may have ended in a lower spin state than the real crystal's, and then the structure, moments and gap aren't the real one's.", "The crystal's relaxation began in space group P3 with 49 atoms in the primitive cell, and didn't keep that symmetry.", "The magnetic order is undecided, since the orders that were compared may have ended in different structures or states."]}, "run_times": {"this_property": ["r²SCAN+rVV10 single point with electric field gradients (49 atoms, 96 k-points, spin-polarised): 2.7 min on 16 vCPUs (AMD EPYC).", "r²SCAN+rVV10 single point (49 atoms, 96 k-points, spin-polarised): 2.4 min on 16 vCPUs (AMD EPYC).", "Together these used 82 vCPU-minutes."]}}